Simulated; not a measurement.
{"formula": "Cu2V2O7", "space_group": "C2/c", "property": "electronic permittivity and Born charges", "method": {"name": "HSE06 perturbation theory, with the ions held, on the structure from r²SCAN, in its magnetic order", "program": "dft", "known_error": "In our tests of HSE06 on 15 magnetic insulators, beside four in which it gave no value or didn't finish, the electronic permittivity was typically 6% from the measured one, and no crystal's mean error was much over 10%, except in two compounds of Eu, whose values were 20 and 51% too high."}, "notes": ["The indices and the reflectance, at normal incidence, hold well below the gap and above the vibrations, and the polarisability is by Clausius and Mossotti's relation. A single permittivity is a mean over directions, and the single index and the reflectance follow from the mean electronic permittivity. The principal indices are listed lowest first, and the birefringence is their spread.", "Tensors have x along a and y in the plane of a and b, and a Born tensor is that of the atom at its site's listed position, with a row for each direction of the field. An element's sites are numbered in the structure's order.", "The structure's stability wasn't tested in HSE06.", "The remaining notes are on the crystal's structure and ground state.", "r²SCAN can choose the wrong magnetic order, or give one to a crystal that really has none."], "caution": "Some of these results are doubtful; see the notes after them.", "structure": {"cell": {"a": 7.75, "b": 7.951, "c": 10.087, "beta": 109.85}, "sites": [["Cu", "8f", 0.1888, 0.0714, 0.4856], ["V", "8f", 0.2211, 0.2799, 0.7861], ["O", "4e", 0, 0.6304, 0.25], ["O", "8f", 0.1236, 0.0899, 0.1026], ["O", "8f", 0.2261, 0.0955, 0.8633], ["O", "8f", 0.2396, 0.2511, 0.3731]], "relaxed_in": "r²SCAN", "starting_structure": "a measured one from the Crystallography Open Database"}, "values": {"electronic_permittivity": 4.11, "refractive_index": 2.03, "principal_refractive_indices": [1.906, 2.053, 2.116], "birefringence": 0.21, "reflectance_below_the_gap": 0.115, "electronic_polarisability_Å3_per_formula_unit": 17.7, "electronic_permittivity_tensor": [[3.7, 0, -0.23], [0, 4.21, 0], [-0.23, 0, 4.41]], "born_charges_e": [{"site": "Cu", "mean": 2.44, "tensor": [[1.79, -0.01, -0.27], [-0.04, 2.78, 0.12], [-0.39, -0.02, 2.75]]}, {"site": "V", "mean": 4.45, "tensor": [[4.67, -0.35, -0.07], [0.79, 4.12, 0.19], [0.12, 0.19, 4.57]]}, {"site": "O1", "mean": -2.18, "tensor": [[-5.02, 0, -1.04], [0, -0.77, 0], [-1.15, 0, -0.75]]}, {"site": "O2", "mean": -1.98, "tensor": [[-1.62, -0.65, -0.86], [-0.9, -2.19, -1.41], [-0.78, -1.46, -2.14]]}, {"site": "O3", "mean": -1.69, "tensor": [[-0.82, -0.29, 0.27], [-0.42, -2.9, 1.18], [0.31, 1.25, -1.36]]}, {"site": "O4", "mean": -2.13, "tensor": [[-1.51, 0.1, 1.45], [-0.06, -1.42, -0.26], [1.31, -0.36, -3.45]]}]}, "measured": ["Measured: refractive index 2.055 (β, at 589 nm)."], "ground_state": {"method": "r²SCAN", "program": "dft", "energy_above_hull_meV_per_atom": 0, "magnetic_order": "antiferromagnetic"}, "notes_on_the_results": {"notes": ["Where the gap without exact exchange is narrow or closed, as it is here, HSE06's electronic permittivity can be far off.", "The remaining notes are on the crystal's structure and ground state.", "Without a U, the gap in r²SCAN of a compound with moments on an open d shell can be several times too narrow."]}, "run_times": {"this_property": ["HSE06 single point (22 atoms, 32 k-points, spin-polarised): 4.6 min on 16 vCPUs (AMD EPYC).", "HSE06 DFPT permittivity and Born charges with their ground state (22 atoms, 32 k-points, spin-polarised): 92 min on 16 vCPUs (Intel Xeon).", "Together these used 26 vCPU-hours."]}}